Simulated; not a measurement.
{"formula": "C8H8Cd2N16", "space_group": "P2_1/c", "property": "effective masses", "method": {"name": "r²SCAN+rVV10 without spin–orbit coupling or phonons, as the bare bands' conductivity masses, averaged over each edge's carriers at 300 K", "program": "The DFT code and BoltzTraP2 26.3.1"}, "notes": ["A carrier's mass is the harmonic mean over directions.", "The distance to the next band is the least at one k-point, among the states within 0.1 eV of the edge.", "A density-of-states mass gives the effective density of states at 300 K, and can lie under the conductivity mass where a band isn't parabolic.", "Values are capped at 50 mₑ. A heavier mass is only rough, and the interpolation's noise can make it far too light.", "The remaining notes are on the crystal's structure and ground state.", "The gap in r²SCAN+rVV10 is typically 20 to 30% too narrow, by our tests."], "caution": "Some of these results are doubtful; see the notes after them.", "structure": {"cell": {"a": 8.612, "b": 8.535, "c": 13.141, "beta": 129.68}, "sites": [["Cd", "4e", 0.13, 0.189, 0.1336], ["C", "4e", 0.0156, 0.5858, 0.7425], ["C", "4e", 0.2155, 0.2204, 0.9209], ["C", "4e", 0.2314, 0.5938, 0.0961], ["C", "4e", 0.389, 0.7096, 0.6104], ["N", "4e", 0.0175, 0.5494, 0.6459], ["N", "4e", 0.0871, 0.018, 0.5529], ["N", "4e", 0.1257, 0.1933, 0.7927], ["N", "4e", 0.135, 0.1364, 0.9624], ["N", "4e", 0.2043, 0.73, 0.0333], ["N", "4e", 0.3655, 0.17, 0.4968], ["N", "4e", 0.4209, 0.5702, 0.2053], ["N", "4e", 0.4775, 0.1969, 0.2855], ["H", "4e", 0.1173, 0.5336, 0.8397], ["H", "4e", 0.4618, 0.162, 0.4777], ["H", "4e", 0.4376, 0.1771, 0.5948], ["H", "4e", 0.4292, 0.5974, 0.5955]], "relaxed_in": "r²SCAN+rVV10", "starting_structure": "a measured one from the Crystallography Open Database"}, "values": {"electron_mass_mₑ": 35, "electron_masses_by_direction_mₑ": {"at 19° from a": 17, "along b": "over 50", "at 19° from the normal to the ab plane": "over 50"}, "electron_density_of_states_mass_mₑ": 16, "effective_density_of_conduction_states_at_300_K_per_cm3": 1.6e+21, "conduction_bottom_at": "Γ", "distance_to_the_next_conduction_band_eV": 0.0, "hole_mass_mₑ": 18, "hole_masses_by_direction_mₑ": {"along b": 9.3, "at 9° from the normal to the bc plane": 19, "at 9° from c": "over 50"}, "hole_density_of_states_mass_mₑ": 14, "effective_density_of_valence_states_at_300_K_per_cm3": 1.4e+21, "valence_top_at": "Γ", "distance_to_the_next_valence_band_eV": 0.0}, "ground_state": {"method": "r²SCAN+rVV10", "program": "dft", "energy_above_hull_meV_per_atom": 162, "magnetic_order": "none"}, "notes_on_the_results": {"notes": ["Electrons, whose edge lies at Γ: 17.2 mₑ at 19° from a, 59 along b and 90 at 19° from the normal to the ab plane, with a harmonic mean of 34.8. Their density-of-states mass, with all bands and valleys, is 16.0 mₑ. At the edge's own wavevector, the next band lies 0.05 eV higher. Among the states within 0.1 eV of the edge, that vertical distance falls to zero.", "Holes, whose edge lies at Γ: 9.26 mₑ along b, 18.8 at 9° from the normal to the bc plane and 150 at 9° from c, with a harmonic mean of 17.9. Their density-of-states mass, with all bands and valleys, is 14.4 mₑ. At the edge's own wavevector, the next band lies 0.06 eV lower. Among the states within 0.1 eV of the edge, that vertical distance falls to zero.", "A check of the slopes at some points suggests that the interpolation makes the electrons about 9% too heavy.", "A check of the slopes at some points suggests that the interpolation makes the holes about 10% too heavy."], "on_the_method": {"known_error": "We have no test on bands as narrow as its electrons' and holes', whose masses depend strongly on the functional, and whose real carriers often hop as small polarons."}}, "run_times": {"this_property": ["r²SCAN+rVV10 single point with band energies, 5 runs (68 atoms, 18 k-points): from 11 s (bands at 1 k-point) to 95 s (bands at 320 k-points) on 16 vCPUs (AMD EPYC), summing to 4.7 min.", "BoltzTraP2, band interpolation and Boltzmann transport (68 atoms, 8 bands, 122 irreducible k-points): 4 s on 4 vCPUs (AMD EPYC).", "Together these used 75 vCPU-minutes."]}}